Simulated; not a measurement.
{"material": "amorphous SiO₂/largely crystalline HfO₂ with an oxide layer of Po, at 10.9×10¹⁴ cations/cm²", "family": "thinner and thicker dipole layers between amorphous silica and largely crystalline hafnia", "design": {"dopant": "Po", "codopant": null, "share": 50, "cations": 12}, "added_cations_1e14_per_cm2": {"Po": 10.88}, "method": "Learned potentials made this structure. NEP89 quenched the two films, and PET-MAD relaxed them, and then, with every mass set to 25 u, melted the middle of the stack at 5000 K, held it at 3200 K for 4.5 ps, cooled it to 1400 K in 9 ps and then to 100 K, and relaxed it. r²SCAN at 500 eV (PAW, Γ point, dipole correction) then relaxed it for up to 12 steps, towards 0.12 eV/Å. Atoms tagged 0 stayed where the potentials put them, and those tagged 2 moved as one body. The undoped stacks' and crystalline oxides' values were calculated beforehand in the DFT code, with the same PAW files. A threshold shift is the vacuum step of a blank, which is the same stack with a layer of HfO₂, less this stack's. The blank's layer has as many cations as this one. What HSE06 adds to the blank is taken from a blank with eight. No cell was tested for whether bonds still join the silica to the hafnia.", "check_against_measurements": "At this dose the method failed its check. With La, Al and Y, mean shifts from the blank were 0.37 V off, where predicting no shift gives 0.29, though the three came out in the measured order. From the stack with no layer, which wasn't the check's zero, they were 0.20 V off. The measured values were interpolated or scaled from other doses, and the other elements and quantities are unchecked at this one. No measured shift was compared for Po.", "limits": "There is no silicon channel, gate metal or fixed charge, and the layer was put at the interface by hand. The potentials have no explicit long-range electrostatics. PET-MAD's energies favour large dipoles more than r²SCAN's do, so it probably exaggerates differences between layers. The slab's free faces can set its gap. The melt's height is fixed by an assumed volume for each oxide, which the added thickness mostly repeats.", "note": "This is one small glass. Its step scatters from glass to glass by 0.6 to 1.2 V, depending on the layer, so only the mean of many is a prediction. A state's shares are as the DFT code divides it among the atoms, and another division would give other shares.", "zero_of_the_shifts": "The blank only adds HfO₂ to HfO₂, which should shift nothing, yet its vacuum step lies 0.41 ± 0.05 V from that of the stack with no layer, for an unknown cause. So the zero of these shifts is unsure by about that much, and those from the blank were mostly more negative than the measured ones.", "threshold_shift_of_all_cells_V": {"mean": -0.994, "standard_error": 0.062, "cells": 125, "mean_from_the_stack_with_no_layer": -0.578}, "r2SCAN": {"vacuum_step_hafnia_less_silica_eV": -0.611, "slab_gap_eV": 2.493, "highest_filled_state_shares": {"Si": 0.01, "O": 0.87, "Hf": 0.02, "Po": 0.11}, "lowest_empty_state_shares": {"Si": 0.0, "O": 0.49, "Hf": 0.07, "Po": 0.44}, "threshold_shift_V": -1.186, "largest_force_left_eV_per_angstrom": 0.439, "dopants": {"Po": {"effective_coordination_number": 3.76, "oxygen_bond_angstrom": 2.1, "share_of_its_oxygens_on_Si": 0.21, "share_of_its_oxygens_on_Hf": 0.67}}, "Si_O_Si_bridges": 43, "oxygens_on_one_Si": 10, "O_O_bonds": 0}, "structure_from_the_learned_potentials": {"cell_angstrom": [10.5, 10.5, 32.0], "elements": "Si O Si O O O O Si Si Si O Si Si O O O O O Si O O O Si Si O O Si O O Si Si O Si O O O O O Si O O Si O O O O O Si Si O O O O Si Si O O O O O O Si Si O O O O Si O Si O O O Hf Hf O Hf Hf O Hf Hf O O O O O O O O O Hf Hf Hf O O O O O O O Hf Hf Hf Hf O O O O Hf O O O Hf O O Hf O O O O O Hf O O O O O Hf O O O O Hf O Hf Hf Hf Hf O O O O O Hf O O Po Po O Po O O O O O Po O O Po Po O O Po O O O O Po O Po O O O O O Po O Po O Po", "tags": "111110010000110110011101010101100001001110000101001011000001110010111011222111211211211111222111121211121212111112122212112122121112111112111221111111111111111111111111111111111111", "positions_angstrom": [[6.563, 6.818, 10.024], [10.493, 4.221, 14.237], [3.807, 4.871, 12.62], [6.048, 1.566, 12.802], [3.387, 1.25, 12.28], [4.228, 0.771, 6.31], [3.615, 0.023, 8.665], [0.796, 6.96, 10.181], [8.544, 1.323, 6.426], [1.654, 8.799, 6.93], [7.317, 7.693, 6.407], [6.32, 3.353, 6.462], [6.326, 9.019, 11.95], [6.89, 3.429, 10.322], [10.498, 6.438, 8.851], [6.862, 8.318, 10.571], [0.648, 5.706, 11.199], [3.289, 8.769, 6.761], [4.272, 9.977, 7.28], [5.082, 10.001, 11.547], [0.442, 3.119, 11.876], [3.58, 1.406, 14.846], [1.027, 1.058, 6.142], [6.306, 2.184, 9.514], [3.034, 5.487, 8.327], [4.918, 1.871, 10.304], [7.544, 6.204, 7.05], [0.228, 8.35, 10.733], [8.376, 9.32, 8.29], [2.833, 2.043, 13.569], [7.853, 4.37, 11.197], [3.107, 3.1, 7.436], [0.102, 6.146, 7.272], [7.594, 2.522, 5.878], [7.888, 10.376, 6.01], [1.26, 1.87, 13.928], [9.104, 5.886, 6.743], [1.35, 9.315, 8.472], [0.306, 4.176, 10.673], [9.576, 0.113, 10.378], [2.421, 7.199, 10.095], [2.081, 4.222, 7.972], [1.308, 1.248, 7.747], [0.946, 4.78, 6.964], [2.177, 1.953, 5.363], [6.036, 7.22, 16.561], [8.712, 1.345, 8.07], [4.917, 1.131, 11.757], [7.343, 9.203, 7.01], [6.665, 4.953, 6.47], [7.991, 4.114, 12.774], [1.139, 9.95, 5.883], [6.703, 3.11, 15.1], [3.521, 6.024, 9.79], [8.544, 0.18, 9.194], [5.803, 9.532, 7.402], [6.145, 2.661, 7.941], [0.892, 7.412, 6.622], [7.179, 6.339, 8.629], [3.693, 1.085, 19.744], [1.266, 3.811, 9.372], [10.492, 2.802, 13.434], [2.012, 0.276, 8.858], [4.918, 3.121, 5.625], [5.443, 7.899, 12.82], [10.025, 1.533, 5.781], [1.609, 0.335, 10.416], [0.381, 9.964, 11.081], [3.515, 4.944, 11.002], [3.613, 2.255, 6.136], [4.955, 6.736, 9.8], [7.116, 0.77, 9.767], [2.01, 9.644, 24.788], [9.016, 7.972, 25.918], [0.277, 5.536, 24.31], [2.121, 1.948, 21.696], [8.985, 2.575, 23.684], [2.389, 5.618, 19.026], [9.026, 4.546, 24.815], [7.932, 9.068, 16.366], [5.523, 7.904, 22.144], [7.267, 6.727, 26.046], [0.969, 4.226, 20.107], [0.385, 3.373, 16.875], [5.514, 1.58, 25.492], [0.73, 7.841, 14.291], [7.196, 9.019, 22.447], [7.545, 9.668, 12.771], [2.198, 5.345, 16.335], [6.535, 4.863, 19.143], [3.757, 0.245, 25.325], [7.258, 0.244, 25.337], [5.514, 7.981, 25.911], [4.039, 6.288, 22.371], [3.793, 3.628, 23.283], [7.256, 5.888, 11.121], [0.34, 1.248, 19.68], [3.769, 9.167, 26.628], [5.716, 6.952, 20.295], [9.017, 1.576, 25.508], [0.086, 0.274, 21.523], [7.398, 1.391, 14.289], [6.922, 6.753, 18.243], [3.777, 5.539, 24.308], [3.824, 8.937, 22.55], [2.016, 1.58, 25.49], [7.273, 6.338, 22.401], [2.005, 7.073, 24.111], [10.087, 1.671, 17.738], [3.686, 1.113, 23.549], [1.952, 9.885, 21.2], [9.462, 9.691, 14.903], [2.032, 2.655, 23.677], [5.527, 4.553, 24.805], [2.773, 3.673, 18.406], [0.256, 0.242, 25.335], [5.507, 7.072, 24.106], [3.766, 6.725, 26.049], [8.94, 1.697, 21.75], [0.262, 9.162, 26.636], [0.534, 6.186, 18.269], [3.769, 0.361, 21.647], [7.256, 9.165, 26.637], [10.495, 6.076, 22.29], [2.026, 4.55, 24.807], [0.267, 6.721, 26.055], [7.277, 3.619, 23.237], [7.282, 5.537, 24.308], [0.238, 3.591, 23.216], [5.522, 1.65, 21.87], [7.302, 1.061, 23.529], [5.515, 9.645, 24.776], [7.257, 0.453, 21.456], [0.166, 8.75, 22.478], [2.087, 2.307, 19.684], [8.879, 7.847, 22.093], [5.533, 2.61, 23.707], [2.013, 7.976, 25.917], [4.853, 4.908, 15.58], [6.915, 8.912, 18.259], [0.279, 1.016, 23.467], [9.019, 7.069, 24.11], [9.01, 9.64, 24.791], [2.036, 7.996, 22.105], [2.032, 7.108, 20.37], [3.033, 3.639, 13.292], [6.736, 4.99, 14.392], [9.681, 4.806, 20.805], [8.931, 3.044, 18.812], [1.142, 9.594, 15.256], [8.498, 1.896, 16.489], [9.23, 4.233, 10.326], [3.968, 6.465, 18.105], [8.973, 9.708, 20.887], [5.404, 9.765, 20.736], [3.393, 8.232, 12.719], [6.828, 1.081, 19.424], [6.831, 10.427, 15.512], [5.429, 4.974, 20.958], [0.157, 5.195, 16.099], [4.85, 1.84, 17.378], [7.772, 5.072, 16.906], [7.242, 3.207, 17.617], [9.202, 1.866, 13.623], [3.225, 8.942, 14.565], [9.05, 6.778, 20.241], [1.807, 1.394, 17.585], [9.272, 8.298, 13.378], [9.567, 10.063, 17.456], [10.416, 8.192, 18.537], [5.386, 4.731, 12.833], [0.384, 9.963, 12.666], [1.291, 8.42, 16.949], [3.235, 6.259, 13.32], [8.093, 7.575, 14.875], [5.334, 0.014, 18.634], [3.597, 4.588, 20.381], [3.179, 2.659, 16.568], [8.81, 7.417, 17.53], [3.978, 6.653, 16.095]]}, "structure_after_r2SCAN": {"cell_angstrom": [10.5, 10.5, 32.0], "elements": "Si O Si O O O O Si Si Si O Si Si O O O O O Si O O O Si Si O O Si O O Si Si O Si O O O O O Si O O Si O O O O O Si Si O O O O Si Si O O O O O O Si Si O O O O Si O Si O O O Hf Hf O Hf Hf O Hf Hf O O O O O O O O O Hf Hf Hf O O O O O O O Hf Hf Hf Hf O O O O Hf O O O Hf O O Hf O O O O O Hf O O O O O Hf O O O O Hf O Hf Hf Hf Hf O O O O O Hf O O Po Po O Po O O O O O Po O O Po Po O O Po O O O O Po O Po O O O O O Po O Po O Po", "tags": "111110010000110110011101010101100001001110000101001011000001110010111011222111211211211111222111121211121212111112122212112122121112111112111221111111111111111111111111111111111111", "positions_angstrom": [[6.564, 6.844, 10.016], [10.395, 4.221, 14.066], [3.807, 4.87, 12.574], [6.012, 1.516, 12.825], [3.352, 1.234, 12.241], [4.228, 0.771, 6.31], [3.615, 0.023, 8.665], [0.799, 6.936, 10.178], [8.544, 1.323, 6.426], [1.654, 8.799, 6.93], [7.317, 7.693, 6.407], [6.32, 3.353, 6.462], [6.271, 9.054, 11.915], [6.872, 3.476, 10.274], [10.498, 6.438, 8.851], [6.866, 8.343, 10.57], [0.656, 5.676, 11.188], [3.289, 8.769, 6.761], [4.272, 9.977, 7.28], [5.042, 10.018, 11.463], [0.43, 3.058, 11.759], [3.534, 1.407, 14.778], [1.027, 1.058, 6.142], [6.303, 2.197, 9.511], [3.034, 5.487, 8.327], [4.918, 1.902, 10.306], [7.544, 6.204, 7.05], [0.205, 8.318, 10.704], [8.376, 9.32, 8.29], [2.775, 2.046, 13.508], [7.856, 4.4, 11.132], [3.107, 3.1, 7.436], [0.102, 6.146, 7.272], [7.594, 2.522, 5.878], [7.888, 10.376, 6.01], [1.207, 1.875, 13.851], [9.104, 5.886, 6.743], [1.35, 9.315, 8.472], [0.294, 4.168, 10.619], [9.558, 0.069, 10.402], [2.423, 7.184, 10.11], [2.081, 4.222, 7.972], [1.308, 1.248, 7.747], [0.946, 4.78, 6.964], [2.177, 1.953, 5.363], [6.06, 6.897, 16.814], [8.712, 1.345, 8.07], [4.895, 1.135, 11.744], [7.343, 9.203, 7.01], [6.665, 4.953, 6.47], [8.004, 4.112, 12.693], [1.139, 9.95, 5.883], [6.932, 2.884, 15.055], [3.534, 6.025, 9.78], [8.544, 0.18, 9.194], [5.803, 9.532, 7.402], [6.145, 2.661, 7.941], [0.892, 7.412, 6.622], [7.179, 6.339, 8.629], [3.918, 0.814, 19.578], [1.269, 3.8, 9.346], [10.442, 2.776, 13.308], [2.012, 0.276, 8.858], [4.918, 3.121, 5.625], [5.405, 7.96, 12.817], [10.025, 1.533, 5.781], [1.596, 0.331, 10.406], [0.397, 9.926, 11.065], [3.562, 4.906, 10.948], [3.613, 2.255, 6.136], [4.955, 6.77, 9.804], [7.127, 0.792, 9.778], [2.217, 9.424, 24.648], [9.223, 7.752, 25.778], [0.484, 5.316, 24.17], [2.39, 1.775, 21.571], [9.202, 2.373, 23.572], [2.569, 5.337, 19.307], [9.233, 4.326, 24.676], [8.233, 9.148, 16.371], [5.742, 7.691, 21.984], [7.474, 6.508, 25.906], [1.155, 4.023, 20.281], [0.533, 3.168, 16.515], [5.722, 1.36, 25.352], [0.419, 7.882, 14.655], [7.418, 8.783, 22.315], [7.456, 9.733, 12.768], [2.336, 5.124, 15.728], [6.97, 4.679, 19.142], [3.964, 0.025, 25.185], [7.466, 0.024, 25.197], [5.721, 7.761, 25.772], [4.331, 5.996, 22.165], [4.006, 3.422, 23.16], [7.266, 5.922, 11.112], [0.597, 1.089, 19.552], [3.976, 8.947, 26.488], [5.92, 6.738, 20.138], [9.224, 1.356, 25.368], [0.27, 0.12, 21.382], [7.492, 1.052, 14.18], [7.332, 6.542, 18.186], [3.984, 5.319, 24.168], [4.058, 8.741, 22.421], [2.223, 1.36, 25.35], [7.475, 6.1, 22.235], [2.212, 6.854, 23.972], [10.407, 1.635, 17.622], [3.917, 0.902, 23.411], [2.149, 9.74, 21.126], [9.297, 10.032, 14.667], [2.242, 2.443, 23.551], [5.734, 4.333, 24.665], [2.556, 3.572, 18.258], [0.463, 0.022, 25.195], [5.714, 6.853, 23.966], [3.974, 6.506, 25.909], [9.156, 1.534, 21.599], [0.469, 8.942, 26.497], [0.841, 5.899, 18.189], [4.024, 0.164, 21.502], [7.463, 8.945, 26.497], [10.551, 5.843, 22.163], [2.233, 4.33, 24.667], [0.474, 6.502, 25.915], [7.483, 3.413, 23.094], [7.489, 5.317, 24.168], [0.45, 3.385, 23.106], [5.742, 1.466, 21.718], [7.517, 0.85, 23.383], [5.723, 9.425, 24.636], [7.475, 0.238, 21.326], [0.327, 8.596, 22.406], [2.367, 2.092, 19.574], [9.097, 7.607, 21.963], [5.736, 2.394, 23.584], [2.22, 7.756, 25.777], [5.002, 4.659, 15.678], [7.243, 8.828, 18.17], [0.488, 0.826, 23.332], [9.227, 6.849, 23.97], [9.217, 9.42, 24.651], [2.195, 7.925, 22.093], [2.069, 6.977, 20.401], [3.019, 3.634, 13.225], [6.821, 4.753, 14.365], [9.784, 4.538, 20.691], [9.279, 3.034, 18.706], [1.202, 9.539, 15.517], [8.694, 1.592, 16.561], [9.224, 4.268, 10.251], [3.782, 6.204, 18.025], [9.195, 9.514, 20.738], [5.662, 9.574, 20.599], [3.381, 8.265, 12.732], [7.106, 0.944, 19.314], [6.819, 10.351, 15.705], [5.736, 4.752, 20.875], [0.356, 5.049, 15.916], [5.117, 1.78, 17.362], [8.065, 4.916, 16.79], [7.51, 3.052, 17.537], [9.134, 1.868, 13.418], [3.153, 8.805, 14.6], [9.24, 6.553, 20.05], [2.082, 1.224, 17.398], [9.274, 8.424, 13.42], [10.159, 9.914, 17.13], [10.816, 7.837, 18.494], [5.376, 4.738, 12.877], [0.536, 9.838, 12.642], [1.77, 8.24, 17.0], [3.209, 6.289, 13.179], [8.087, 7.704, 14.918], [5.65, -0.134, 18.462], [4.006, 4.13, 20.122], [3.472, 2.605, 16.508], [9.154, 7.35, 17.39], [4.071, 6.42, 16.102]]}, "run_times": ["melt and quench of 2 cells with the learned potential PET-MAD, 64 runs (180 atoms): 2,282 to 5,614 s each on 4 vCPUs (AMD EPYC, Intel Xeon).", "r²SCAN relaxation, 125 runs (180 atoms): 620 to 2,383 s each on 16 vCPUs (AMD EPYC, Intel Xeon).", "HSE06 single point, 4 runs (180 atoms): 995 to 1,113 s each on 16 vCPUs (AMD EPYC)."]}